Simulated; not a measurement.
{"formula": "C28H34CuN4O6", "space_group": "P-1", "property": "Bader charges", "method": {"name": "r²SCAN+rVV10, with Bader's analysis of the density", "program": "our DFT code", "known_error": "In our tests on over 100 crystals, our DFT code's and VASP's mean charges of an element differed by 0.01 e in the median, and by about 0.3 e at most, in perchlorates, where our DFT code's match a calculation with all the electrons."}, "notes": ["Sites are numbered by element in the order of the structure's list, and are given only where an element's atoms differ by 0.05 e or more.", "A Bader charge is not an oxidation state: in a salt it's usually smaller, and in an alloy it also counts how the atoms share the space.", "Our own script averages the atoms' charges, and gives any maximum of the density on a bond between two like atoms of a non-metal or metalloid to those atoms.", "The remaining notes are on the crystal's structure and ground state.", "r²SCAN binds monovalent Cu in oxides too weakly against divalent Cu and the metal, by about 0.1 eV for each Cu atom in our test against measurement. So it makes Cu₂O unstable against CuO and Cu, though the real one is stable.", "Without a U, the gap in r²SCAN+rVV10 of a compound with moments on an open d shell can be several times too narrow.", "r²SCAN+rVV10 can choose the wrong magnetic order, or give one to a crystal that really has none."], "caution": "The crystal's structure or ground state is in some doubt; see the notes after the results.", "values": {"mean_charges_e": {"N": -0.84, "H": 0.1, "Cu": 1.18, "C": 0.21, "O": -1.23}, "charges_of_unlike_sites_e": {"N1": -0.79, "N2": -0.88, "H1": 0.03, "H2": 0.04, "H3": 0.07, "H4": 0.05, "H5": 0.05, "H6": 0.54, "H7": 0.04, "H8": 0.04, "H9": 0.06, "H10": 0.05, "H11": 0.06, "H12": 0.0, "H13": 0.04, "H14": 0.02, "H15": 0.03, "H16": 0.63, "H17": 0.02, "C1": 0.0, "C2": -0.03, "C3": -0.03, "C4": 1.67, "C5": -0.03, "C6": 0.5, "C7": -0.01, "C8": 0.03, "C9": 0.45, "C10": -0.04, "C11": -0.03, "C12": 0.01, "C13": 0.0, "C14": 0.5, "O1": -1.21, "O2": -1.27, "O3": -1.2}, "mean_basin_volumes_Å3": {"N": 12.2, "H": 6.2, "Cu": 11.4, "C": 9.6, "O": 15.7}}, "structure": {"cell": {"a": 7.521, "b": 9.254, "c": 11.025, "alpha": 75.28, "beta": 75.46, "gamma": 65.44}, "sites": [["N", "2i", 0.0318, 0.1685, 0.0618], ["N", "2i", 0.186, 0.2147, 0.0067], ["H", "2i", -0.0638, 0.4659, 0.7737], ["H", "2i", 0.2584, 0.2369, 0.3668], ["H", "2i", 0.2456, 0.1146, 0.5954], ["H", "2i", 0.1845, 0.4343, 0.7639], ["H", "2i", 0.3044, 0.4995, 0.0669], ["H", "2i", 0.2788, 0.1759, 0.9254], ["H", "2i", 0.2155, 0.8406, 0.6685], ["H", "2i", 0.3201, 0.8115, 0.8035], ["H", "2i", 0.3684, 0.5879, 0.3317], ["H", "2i", 0.3542, 0.4606, 0.5596], ["H", "2i", 0.4878, 0.3081, 0.0407], ["H", "2i", 0.3907, 0.8963, 0.3825], ["H", "2i", 0.361, 0.4387, 0.918], ["H", "2i", 0.3534, 0.6438, 0.7376], ["H", "2i", 0.2899, 0.0291, 0.2475], ["H", "2i", 0.4262, 0.7953, 0.185], ["H", "2i", 0.4756, -0.0085, 0.7275], ["Cu", "1a", 0, 0, 0], ["C", "2i", -0.0266, 0.6455, 0.8389], ["C", "2i", 0.1204, 0.2743, 0.4329], ["C", "2i", 0.1139, 0.2053, 0.5603], ["C", "2i", 0.0729, 0.8166, 0.2166], ["C", "2i", 0.063, 0.7459, 0.3542], ["C", "2i", 0.0668, 0.7475, 0.8432], ["C", "2i", 0.0479, 0.6053, 0.6119], ["C", "2i", 0.0392, 0.5283, 0.7501], ["C", "2i", 0.1882, 0.3267, 0.0634], ["C", "2i", 0.2318, 0.6264, 0.3986], ["C", "2i", 0.2238, 0.5564, 0.5259], ["C", "2i", 0.2491, 0.762, 0.7591], ["C", "2i", 0.3431, 0.3969, 0.0206], ["C", "2i", 0.4274, 0.9442, 0.2816], ["O", "2i", 0.0894, 0.0903, 0.8233], ["O", "2i", 0.2371, 0.7841, 0.1435], ["O", "2i", 0.4711, 0.1815, 0.7914]], "relaxed_in": "r²SCAN+rVV10", "starting_structure": "a measured one from the Crystallography Open Database"}, "ground_state": {"method": "r²SCAN+rVV10", "program": "our DFT code", "energy_above_hull_meV_per_atom": 166, "magnetic_order": "ferromagnetic", "kind_of_order_is_decided_in_this_method": false}, "notes_on_the_results": {"notes": ["The basins leave out 5% of the cell, where the density is under 0.001 electrons per bohr³.", "The remaining notes are on the crystal's structure and ground state.", "The crystal's relaxation moved far from the starting structure.", "Its volume ends 6% smaller and its cell's a ends 6% shorter than in the measured structure from which it began. The calculation leaves out thermal and zero-point expansion.", "The magnetic order is undecided, since the lowest states are too close to rank with confidence. The spins lie 7.5 Å or more apart and hardly couple, so they would be paramagnetic at all but the lowest temperatures."]}, "run_times": {"this_property": ["Our DFT code, r²SCAN+rVV10 single point with Bader charges (73 atoms, 72 k-points, spin-polarised): 1.9 min on 16 vCPUs (AMD EPYC)."]}}